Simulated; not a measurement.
{"formula": "NaLiZrSe3", "space_group": "P2_1/m", "property": "spin–orbit splittings at the band edges", "method": {"name": "r²SCAN with spin–orbit coupling", "program": "dft", "known_error": "In our tests on 11 semiconductors with no atom heavier than tellurium, r²SCAN's split-off energies were typically 5% under the measured ones (in Carrier and Wei, arXiv:cond-mat/0403409), while its gaps are usually too narrow, and its spin splittings have had only one test against measurement (Sakano et al., arXiv:1205.3005)."}, "notes": ["The bands, and so the gap, were made self-consistent with spin–orbit coupling, with no atom moved.", "The crystal has an inversion, which with time reversal keeps every level twofold, so no band's spins are split.", "Coordinates of k are in the reciprocal axes of the conventional cell.", "The remaining notes are on the crystal's structure and ground state.", "The gap in r²SCAN is typically 20 to 30% too narrow, by our tests."], "caution": "Some of these results are doubtful; see the notes after them.", "structure": {"cell": {"a": 7.32, "b": 3.932, "c": 10.091, "beta": 100.25}, "sites": [["Na", "2e", 0.1148, 0.25, 0.1654], ["Li", "2e", 0.8291, 0.25, 0.4442], ["Zr", "2e", 0.3753, 0.25, 0.8207], ["Se", "2e", 0.0464, 0.25, 0.6775], ["Se", "2e", 0.4952, 0.25, 0.3143], ["Se", "2e", 0.7171, 0.25, 0.0065]], "relaxed_in": "r²SCAN", "starting_structure": "a calculated one from the Alexandria database"}, "values": {"r²SCAN_gap_without_the_coupling_eV": 1.45, "r²SCAN_gap_with_the_coupling_eV": 1.38, "valence_top_at": "Γ", "conduction_bottom_at": "zone-boundary point k = (0, 0, 0.5)", "valence_spin_splitting_meV": 0, "valence_spin_splitting_coefficient_α_eV_Å": 0, "conduction_spin_splitting_meV": 0, "conduction_spin_splitting_coefficient_α_eV_Å": 0}, "ground_state": {"method": "r²SCAN", "program": "dft", "energy_above_hull_meV_per_atom": 28, "magnetic_order": "none"}, "notes_on_the_results": {"notes": ["Without the coupling, the valence edge at Γ has three levels within 369 meV. With it, the second pair of levels there lies 256 meV lower than the first, and the third 509 meV lower. The closest fit to one threefold level has a split-off energy of 289 meV. That doesn't count as a value, since levels so far apart may be unrelated, and fit by chance.", "Without the coupling, the conduction edge isn't a threefold level that lies clear of the other bands, so it gets no split-off energy."]}, "run_times": {"this_property": ["r²SCAN+SOC single point with band energies (12 atoms, 36 k-points, with a search for the band edges over many further k-points): 19 s on 16 vCPUs (Intel Xeon)."]}}